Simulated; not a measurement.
{"formula": "LaMnRuC2", "space_group": "I-4m2", "property": "optical response and colour of a metal", "method": {"name": "r²SCAN", "program": "dft", "known_error": "In our tests on 21 metals, its reflectance near 633 nm missed the measured one by 4 percentage points in the median, but by 19 to 28 in copper, TiN and AuAl₂, and in an earlier test by 38 in VN."}, "notes": ["The spectrum is that of independent particles, without local fields or spin–orbit coupling. The free electrons' damping isn't calculated, but taken as 0.1 eV. The transitions between bands are smeared by 0.1 eV, and their lifetimes, which would smooth peaks and dips, are left out.", "A reflectance is a flat surface's at normal incidence, and the colour is that of its mirror reflection in daylight. They and ε are means over polarisations. The film is free-standing and has that mean ε, and the sunlight is AM1.5G. The sphere is far smaller than the wavelength, and a value for a range is a mean over photon energy.", "These are the figures of the magnetic order that is given, and can change much with that order. The plasma energy and colour can be far off if the moments are false. r²SCAN misplaces the f levels of La, so the transitions from or to them are unreliable.", "The lowest plasmon is taken as the first energy at which ε₁ rises through zero with an ε₂ under 2, or under 5 if that zero is sharp. The strongest peak of energy loss can lie far higher. Over 8 eV ε₁ often grazes zero, so the plasmon can be many eV wide, and another zero could have counted. Its energy hasn't been tested against measurement.", "The remaining notes are on the crystal's structure and ground state.", "r²SCAN can give a metal moments that are too large, or that the real one lacks, and can choose the wrong order."], "values": {"unscreened_plasma_energy_of_free_electrons_eV": 3.61, "least_unscreened_plasma_energy_over_polarisations_eV": 2.75, "polarisation_of_plasmon_and_onset": "across c", "lowest_plasmon_eV": 11.92, "interband_onset_eV": null, "reflectance_percent": {"450 nm": 46, "550 nm": 50, "633 nm": 51, "650 nm": 52}, "permittivity_at_633_nm": {"ε1": 2.2, "ε2": 19}, "interband_ε2": {"0.5 eV": 17, "0.75 eV": 20, "1 eV": 29, "1.25 eV": 28, "1.5 eV": 25, "2 eV": 18, "3 eV": 12, "5 eV": 9.2}, "colour_CIELAB": {"L*": 76, "a*": 0, "b*": 4, "C*": 4}, "sunlight_absorbed_by_an_opaque_piece_percent": 48, "daylight_through_a_10_nm_film_percent": 25, "width_of_hyperbolic_range_eV": 0.0, "absorption_of_a_small_sphere_in_water_um2_per_um3": {"400 to 700 nm": 16, "700 to 1350 nm": 4.8}, "mean_interband_ε2_from_800_to_2500_nm": 24}, "structure": {"cell": {"a": 3.57, "c": 10.946}, "sites": [["La", "2a", 0, 0, 0], ["Mn", "2c", 0, 0.5, 0.25], ["Ru", "2d", 0, 0.5, 0.75], ["C", "4e", 0, 0, 0.3455]], "relaxed_in": "r²SCAN", "starting_structure": "a guess, made by putting other elements into a known structure and scaling its cell"}, "ground_state": {"method": "r²SCAN", "program": "dft", "energy_above_hull_meV_per_atom": 150, "magnetic_order": "ferromagnetic"}, "notes_on_the_results": {"notes": ["The free electrons' plasma energy is 3.61 eV (4.0 across c and 2.8 along c). The plasmon is given for light polarised across c, where the crystal conducts best. That polarisation's ε₁ first rises through zero at 0.66 eV, but with an ε₂ of 23 that is too damped to count as a plasmon. The lowest zero that is sharp, or has little loss, is the plasmon at 11.92 eV.", "Up to 8 eV, the mean ε₂ of the transitions between bands has a local peak of 29 at 1.1 eV. For light polarised across c, the ε₂ of the transitions between bands is already over 1 at 0.3 eV, the lowest energy that is looked at, so no onset is given. A clear window, in which it stays under 1 just above the plasmon, is looked for only where the plasmon lies under 5 eV.", "At 633 nm, by axis, ε is 3.9 + 21i across c and −1.3 + 16i along c.", "The absorption of a small sphere of it in water has no strong, clear peak between 0.5 and 5 eV, but rises to 38 μm² per μm³ by 5 eV. The sphere's plasmon needs ε₁ near −3.5 and a small ε₂.", "From 5.43 eV to 7.07 eV, ε₁ is negative for one polarisation and positive for another, and that is the widest of several such stretches. But to count as hyperbolic it has to be larger in size than ε₂ in both, and no such range is 0.05 eV wide. Within that stretch it comes nearest at 5.84 eV, where ε is −2.1 + 8.4i across c and 2.7 + 8.7i along c."]}, "run_times": {"this_property": ["r²SCAN single point with independent-particle optics (5 atoms, 1,200 k-points, 300-point k-mesh for the optics, 73 bands, k·p interpolation between the k-points, spin-polarised): 75 s on 4 vCPUs (AMD EPYC)."]}}